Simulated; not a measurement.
{"formula": "YSc5S6", "space_group": "C2/m", "property": "Bader charges", "method": {"name": "r²SCAN, with Bader's analysis of the density", "program": "our DFT code", "known_error": "In our tests on over 100 crystals, our DFT code's and VASP's mean charges of an element differed by 0.01 e in the median, and by about 0.3 e at most, in perchlorates, where our DFT code's match a calculation with all the electrons."}, "notes": ["A Bader charge is not an oxidation state: in a salt it's usually smaller, and in an alloy it also counts how the atoms share the space.", "Our own script averages the atoms' charges, and gives any maximum of the density on a bond between two like atoms of a non-metal or metalloid to those atoms.", "Electrons between the atoms, as in an electride, count as an atom's unless the density has a maximum there."], "values": {"mean_charges_e": {"Y": 1.73, "Sc": 1.62, "S": -1.64}, "mean_basin_volumes_Å3": {"Y": 14.4, "Sc": 10.9, "S": 25.0}}, "structure": {"cell": {"a": 6.453, "b": 11.167, "c": 6.453, "beta": 109.48}, "sites": [["Y", "2a", 0, 0, 0], ["Sc", "2d", 0, 0.5, 0.5], ["Sc", "4g", 0, 0.3348, 0], ["Sc", "4h", 0, 0.1622, 0.5], ["S", "4i", 0.2577, 0, 0.7457], ["S", "8j", 0.2433, 0.3283, 0.7439]], "relaxed_in": "r²SCAN", "starting_structure": "a calculated one from the Alexandria database"}, "ground_state": {"method": "r²SCAN", "program": "our DFT code", "energy_above_hull_meV_per_atom": 25, "magnetic_order": "none"}, "run_times": {"this_property": ["Our DFT code, r²SCAN single point with Bader charges (12 atoms, 8×8×8 k-mesh): 17 s on 16 vCPUs (AMD EPYC)."]}}